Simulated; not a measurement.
{"formula": "ZnIn2SnP4", "space_group": "I-42m", "property": "quasiparticle band gap", "method": {"name": "G₀W₀ from r²SCAN, without phonons or spin–orbit coupling, but for the values that name the coupling", "program": "dft", "known_error": "In our tests on 16 semiconductors with heavy atoms, none an oxide, G₀W₀ from r²SCAN missed the measured band gap by 0.2 eV on average without spin–orbit coupling, and by 0.13 with it."}, "notes": ["For the gap with spin–orbit coupling, each band edge is moved as the coupling moves it in r²SCAN.", "The DFT code gives the quasiparticle levels, and our own scripts extrapolate them in plane waves and k-points and interpolate them onto a denser mesh of k-points."], "values": {"band_gap_eV": 1.47, "gap_type": "direct", "valence_top_at": "Γ", "conduction_bottom_at": "Γ", "least_direct_gap_eV": 1.47, "numerical_error_eV": 0.06, "quasiparticle_weight_at_valence_top": 0.76, "quasiparticle_weight_at_conduction_bottom": 0.78, "gap_between_the_same_states_in_r²SCAN_eV": 1.08, "gap_between_the_same_states_with_bare_exchange_eV": 6.3, "band_gap_with_spin_orbit_eV": 1.45, "least_direct_gap_with_spin_orbit_eV": 1.45}, "structure": {"cell": {"a": 5.775, "c": 11.587}, "sites": [["Zn", "2a", 0, 0, 0], ["In", "4d", 0, 0.5, 0.25], ["Sn", "2b", 0, 0, 0.5], ["P", "8i", 0.2401, 0.2401, 0.1189]], "relaxed_in": "r²SCAN", "starting_structure": "a calculated one, made by putting other elements into a structure from the Materials Project or the Crystallography Open Database and relaxing it with the learned potential PET-OMat"}, "ground_state": {"method": "r²SCAN", "program": "dft", "energy_above_hull_meV_per_atom": 8, "band_gap_eV": 1.08, "band_gap_with_spin_orbit_eV": 1.05, "magnetic_order": "none"}, "notes_on_the_results": {"notes": ["On 75 k-points, with the screening and the empty bands cut off at 100 eV, G₀W₀'s gap is an unconverged 1.48 eV. Extrapolating the mesh, from 32 and 75 points, changes that by +0.03 eV. Extrapolating the basis, by runs with harder PAW files and cutoffs of up to 260 eV on a coarser mesh, and by a remainder that is fitted to higher cutoffs in small cells, changes it by −0.04 eV. The numerical error is about ±0.06 eV, mostly from the basis."]}, "run_times": {"this_property": ["G₀W₀@r²SCAN quasiparticle energies with their ground state, 5 runs (8 atoms): from 9 s (4 k-points, 475 bands, 100 eV screening cutoff) to 62 s (4 k-points, 1,892 bands, 260 eV screening cutoff) on 4 vCPUs (AMD EPYC), summing to 2.4 min.", "G₀W₀@r²SCAN quasiparticle energies with their ground state (8 atoms, 75 k-points, 475 bands, 100 eV screening cutoff): 20 s on 16 vCPUs (AMD EPYC).", "r²SCAN single point with band energies (8 atoms, 75 k-points, bands at 16 k-points): 7 s on 4 vCPUs (AMD EPYC).", "r²SCAN+SOC single point with band energies (8 atoms, 75 k-points, with a search for the band edges over many further k-points): 10 s on 16 vCPUs (AMD EPYC).", "Together these used 18 vCPU-minutes."]}}